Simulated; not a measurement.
{"formula": "TmCo4B4", "space_group": "P4_2/nmc", "property": "altermagnetism and spin splitting", "method": {"name": "r²SCAN", "program": "our DFT code", "known_error": "Its classing of a given order agreed with a second analysis for all 137 antiferromagnets in our tests, so it is as sure as the calculated order and structure."}, "notes": ["In the calculated order, spins are parallel out to 2.44 Å, and opposed in 1/3 of the Co–Co pairs at 2.53 Å and in half at 2.94 Å. The real crystal's pattern can be another.", "The class leaves out the moments of the 4f electrons that are held in the core, and so holds only while those have no order of their own.", "The remaining notes are on the crystal's structure and ground state.", "Tm is calculated as trivalent, with its 4f electrons held in the core, so their moment and levels are left out. Its PAW file is pslibrary's, regenerated with an added f projector that was set by agreement with VASP.", "r²SCAN can give a metal moments that are too large, or that the real one lacks, and can choose the wrong order."], "caution": "The crystal's structure or ground state is in some doubt; see the notes after the results.", "structure": {"origin_choice": 2, "cell": {"a": 4.969, "c": 6.879}, "sites": [["Tm", "2a", 0.75, 0.25, 0.75], ["Co", "8g", 0.25, 0.5042, 0.6148], ["B", "8g", 0.25, 0.0741, 0.9097]], "relaxed_in": "r²SCAN", "starting_structure": "a calculated one from the Materials Project"}, "values": {"is_altermagnet_without_4f_moments": false, "largest_spin_moment_within_a_sphere_without_4f_moments_μB": 0.62, "best_other_order_less_best_altermagnet_meV_per_magnetic_atom": -29}, "ground_state": {"method": "r²SCAN", "program": "our DFT code", "energy_above_hull_meV_per_atom": 0, "magnetic_order_without_4f_moments": "antiferromagnetic", "kind_of_order_is_decided_in_this_method": false}, "notes_on_the_results": {"notes": ["It isn't an altermagnet, since a translation takes one spin's atoms to the other's, which makes the two spins' bands the same at every k-point. Of the orders that were searched, the best altermagnet lies 29 meV per Co higher. That compares the best order of each sort on the structure and k-points of the search's rougher runs, and so leaves out what each gains by relaxing.", "The remaining notes are on the crystal's structure and ground state.", "The magnetic order is undecided, since the lowest states are too close to rank with confidence.", "In its magnetic order, a distortion shifts atoms by up to 0.01 Å, which is averaged out in the structure that is given."]}}